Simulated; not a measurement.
{"formula": "BeS", "space_group": "P6_3mc", "property": "band gap under pressure", "method": {"name": "r²SCAN, from cells of slightly less and more volume with the shape and atoms relaxed, at 0 K", "program": "dft", "known_error": "In our tests of r²SCAN on nine mostly stiff crystals without moments, the gap's dE/d ln V was on average 1.0 eV from the measured one and its dE/dP 7 meV per GPa, though a soft crystal's error per GPa can be many times that."}, "notes": ["The remaining notes are on the crystal's structure and ground state.", "The gap in r²SCAN is typically 20 to 30% too narrow, by our tests."], "caution": "Some of these results are doubtful; see the notes after them.", "structure": {"cell": {"a": 3.442, "c": 56.259}, "sites": [["Be", "2a", 0, 0, 0], ["Be", "2a", 0, 0, 0.1499], ["Be", "2a", 0, 0, 0.2999], ["Be", "2b", "1/3", "2/3", 0.05], ["Be", "2b", "1/3", "2/3", 0.1999], ["Be", "2b", "1/3", "2/3", 0.3498], ["Be", "2b", "1/3", "2/3", 0.45], ["Be", "2b", "1/3", "2/3", 0.6], ["Be", "2b", "1/3", "2/3", 0.7499], ["Be", "2b", "1/3", "2/3", 0.8999], ["S", "2a", 0, 0, 0.0375], ["S", "2a", 0, 0, 0.1874], ["S", "2a", 0, 0, 0.3373], ["S", "2b", "1/3", "2/3", 0.0875], ["S", "2b", "1/3", "2/3", 0.2374], ["S", "2b", "1/3", "2/3", 0.3873], ["S", "2b", "1/3", "2/3", 0.4875], ["S", "2b", "1/3", "2/3", 0.6374], ["S", "2b", "1/3", "2/3", 0.7874], ["S", "2b", "1/3", "2/3", 0.9375]], "relaxed_in": "r²SCAN", "starting_structure": "a guess, made by putting other elements into another crystal's structure, and relaxing or resizing it with learned potentials"}, "values": {"gap_slope_with_pressure_meV_per_GPa": -22.0, "gap_slope_with_log_volume_eV": 2.14, "least_direct_gap_slope_with_log_volume_eV": 0.7, "hydrostatic_bulk_modulus_GPa": 97.4}, "measured": ["Measured on BeS (F-43m): bulk modulus 105 GPa."], "ground_state": {"method": "r²SCAN", "program": "dft", "energy_above_hull_meV_per_atom": 0, "band_gap_eV": 3.65, "magnetic_order": "none"}, "notes_on_the_results": {"notes": ["With 2% less and more volume (steps of 0.02 in ln V), and the shape and atoms relaxed, the pressure changes by +2.02 and −1.88 GPa, which is a bulk modulus of 97.4 GPa. Each 1% of volume changes a by 0.34% and c by 0.33%.", "The r²SCAN gap changes by −44 meV when squeezed and by +42 meV when stretched, so dE/d ln V is 2.14 eV and dE/dP is −22.0 meV per GPa.", "The least direct gap changes by −15 meV when squeezed and by +13 meV when stretched, so its dE/d ln V is 0.70 eV and its dE/dP is −7.2 meV per GPa.", "A slope of under 1 eV in the volume is within the method's error, so even its sign is unsure."]}, "run_times": {"this_property": ["r²SCAN relaxation in a fixed cell, 5 runs (40 atoms, 121 k-points): from 21 s (2 steps) to 45 s (3 steps) on 16 vCPUs (AMD EPYC), summing to 2.5 min.", "r²SCAN single point with band energies, 3 runs (40 atoms, 49 k-points, bands at 23 k-points): 18 to 20 s each on 16 vCPUs (AMD EPYC), summing to 56 s.", "Together these used 55 vCPU-minutes."]}}